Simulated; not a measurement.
{"formula": "La2HfN2Te2", "space_group": "I4/mmm", "property": "relaxed structure and formation energy", "method": {"name": "r²SCAN", "program": "dft", "known_error": "On compounds other than oxides and halides in our tests, it missed measured formation enthalpies by 0.06 eV per atom and volumes by 1.6% on average. Its competing phases and elements may have used one too. Put on one zero, their energies agreed within 0.13 meV per atom in nine of ten, but about one magnetic run in fifty ended in another state."}, "notes": ["A learned potential took the relaxation's first steps, and DFT finished it. No distortion of lower symmetry was looked for, except any that an order of spins or orbitals brings, so the crystal may be unstable against one.", "The values with spin–orbit coupling rest on a further run, with no atom moved. All the others leave it out.", "The hull is built from a list of measured and predicted phases of these elements, in the same method. Most of those were relaxed by a learned potential and then loosely by DFT, which in a few left the potential's cell as it was.", "In our tests the cohesive energies of 22 transition metals missed by 0.4 eV per atom on average, and a compound carries its elements' errors in proportion.", "Our list of phases has no other structure of this formula, so none was compared.", "With spin–orbit coupling a gap in r²SCAN is usually too narrow, so it needn't be nearer the real one than the gap without."], "caution": "Some of these results are doubtful; see the notes after them.", "structure": {"cell": {"a": 4.319, "c": 17.189}, "sites": [["La", "4e", 0, 0, 0.3997], ["Hf", "2a", 0, 0, 0], ["N", "4c", 0, 0.5, 0], ["Te", "4e", 0, 0, 0.1747]], "relaxed_in": "r²SCAN", "before_relaxation": {"source": "a calculated one from the Alexandria database", "space_group": "I4/mmm", "cell": {"a": 4.324, "c": 17.105}, "sites": [["La", "4e", 0, 0, 0.3994], ["Hf", "2a", 0, 0, 0], ["N", "4c", 0, 0.5, 0], ["Te", "4e", 0, 0, 0.1763]]}}, "values": {"formation_energy_eV_per_atom": -1.822, "energy_above_hull_meV_per_atom": 73, "cohesive_energy_eV_per_atom": 5.87, "band_gap_eV": 0.93, "gap_is_direct": true, "least_direct_gap_eV": 0.93, "density_g_per_cm3": 7.66, "volume_Å3_per_atom": 22.9, "magnetic_order": "none", "formation_energy_with_spin_orbit_eV_per_atom": -1.818, "band_gap_with_spin_orbit_eV": 0.71, "least_direct_gap_with_spin_orbit_eV": 0.71, "dimensions_of_bonding": 3, "is_polar": false, "nearest_neighbours_Å": {"Hf–N": 2.16, "La–N": 2.76, "Hf–Te": 3.0}, "neighbours": {"La": "4 N at 2.76 Å, 5 Te (4 at 3.31 and 1 at 3.87 Å), 1 La at 3.45 Å and 4 Hf at 3.51 Å", "Hf": "4 N at 2.16 Å and 2 Te at 3.00 Å [HfN₄Te₂ octahedron]", "N": "2 Hf at 2.16 Å (180° apart) and 4 La at 2.76 Å", "Te": "1 Hf at 3.00 Å and 5 La (4 at 3.31 and 1 at 3.87 Å)"}, "lowest_mixture_of_other_formulas": [{"formula": "LaHf3N5", "space_group": "Cmcm", "share_of_atoms": 0.429, "formation_energy_eV_per_atom": -1.892, "structure_is_from": "our own calculations"}, {"formula": "La2Te3", "space_group": "Pnma", "share_of_atoms": 0.357, "formation_energy_eV_per_atom": -1.886, "structure_is_by_analogy": true}, {"formula": "La4N2Te3", "space_group": "Pnma", "share_of_atoms": 0.214, "formation_energy_eV_per_atom": -1.913, "structure_is_from": "the Materials Project"}], "energy_above_that_mixture_meV_per_atom": 73}, "notes_on_the_results": {"notes": ["Through its 4 N and 5 Te, La shares faces with 5 La and 4 Hf, edges with 4 La, and corners with 8 La and 1 Hf. Through its 4 N and 2 Te, Hf shares faces with 8 La, and corners with 2 La and 4 Hf (Hf–N–Hf 180°).", "The strongest bonds, judged by their lengths, form a three-dimensional network, which would be layers without the La–Te bonds of 3.87 Å or more.", "The formation energy is relative to double hcp La, hcp Hf, N₂ molecules and trigonal Te.", "No moments survive from a start with parallel spins.", "The band gap is direct, at Γ.", "Without spin–orbit coupling, a narrow gap in r²SCAN of a compound of Sb, Te, Hg or Tl can be too wide as well as too narrow."]}, "run_times": {"relaxation_and_ground_state": ["The learned potential PET-MAD, first guess at the structure, which DFT may not use (7 atoms): 16 s on 4 vCPUs (AMD EPYC).", "r²SCAN single point, 4 runs (7 atoms): from 8 s (64 k-points) to 10 s (243 k-points) on 4 vCPUs (AMD EPYC), summing to 37 s.", "r²SCAN relaxation (7 atoms, 147 k-points, 6 steps): 14 s on 4 vCPUs (AMD EPYC).", "r²SCAN single point with band energies, 2 runs (7 atoms, 147 k-points): 9 s (bands at 3 k-points) and 14 s (bands at 87 k-points) on 4 vCPUs (AMD EPYC).", "r²SCAN+SOC single point with band energies (7 atoms, 64 k-points, bands at 7 k-points): 17 s on 4 vCPUs (AMD EPYC).", "r²SCAN+SOC single point with band energies (7 atoms, 64 k-points, with a search for the band edges over many further k-points): 14 s on 16 vCPUs (AMD EPYC).", "Together these used 11 vCPU-minutes."]}}